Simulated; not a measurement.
{"formula": "BiMg2O2(PO4)", "space_group": "Pnma", "property": "doping limits", "method": {"name": "r²SCAN supercells of the charged native defects, at one k-point, corrected for their size, and set against HSE06's band edges", "program": "VASP 6.6.1, with our DFT code for the band edges and the permittivity, and pydefect 0.10.1 for the correction", "known_error": "Where two crystals' limits differed by 0.75 eV or more, the one with the lower value had reached the higher measured carrier density in 26 of 26 p-type pairs, mostly against three oxides, and 36 of 47 n-type ones, and in wide gaps the limits can be too hopeful by 0.7 eV or more."}, "notes": ["The limits are from vacancies of Bi, Mg, P and O; the vacancy of a whole PO₄ ion; interstitial Bi, Mg, P and O; the antisites O on Mg, O on Bi, O on P, Mg on O, Bi on O, Bi on Mg, P on O, P on Mg, P on Bi, Mg on Bi and Mg on P. Of the sites of O, only three were calculated. Net charges are in brackets, with any spin. With its electrons paired, each is taken at its usual charges, or, if it has none, at growing charges of both signs, up to one that is too great for it, and beyond 4 only as far as its ions' full charges lead. Unpaired electrons are tried where one of those states has a level for them. A listed state needn't be the defect's stable one anywhere in the gap, and at a high charge may include carriers that the host traps beside it. No molecular ion was calculated as an interstitial. The supercell has 80 atoms, and its images lie 9.4 Å apart. There, at one mean-value k-point, away from Γ, VASP relaxed 198 defect structures with PBEsol, and then, with r²SCAN, each defect's best at each charge that it held. A relaxation stops, often at its first step in the second functional, once it is predicted to gain under 4 meV more in the first or 8 meV in the second, and that gain is counted. One that runs out of steps may have up to 50 meV left. The size correction (after Kumagai and Oba) uses a static permittivity of 7.6 to 16.2 by axis.", "A limit is the Fermi level at which the first of these native defects costs nothing, and says nothing of whether a dopant dissolves or is shallow.", "The remaining notes are on the crystal's structure and ground state.", "With spin–orbit coupling a gap in r²SCAN is usually too narrow, so it needn't be nearer the real one than the gap without."], "caution": "The crystal's structure or ground state is in some doubt; see the notes after the results.", "values": {"host_band_gap_eV": 5.08, "p_type_limit_above_valence_band_eV": null, "n_type_limit_below_conduction_band_eV": null, "growth_for_these_limits": "the best for each doping"}, "structure": {"cell": {"a": 11.901, "b": 5.286, "c": 7.808}, "sites": [["Bi", "4c", 0.0971, 0.25, 0.0088], ["Mg", "4c", 0.4011, 0.25, 0.1906], ["Mg", "4c", 0.4058, 0.25, 0.7984], ["P", "4c", 0.1983, 0.25, 0.4823], ["O", "4c", 0.2551, 0.25, 0.3068], ["O", "4c", 0.284, 0.25, 0.6274], ["O", "8d", 0.0045, 0.5019, 0.8281], ["O", "8d", 0.1245, 0.0077, 0.4946]], "relaxed_in": "r²SCAN", "starting_structure": "a calculated one from the Materials Project"}, "ground_state": {"method": "r²SCAN", "program": "our DFT code", "energy_above_hull_meV_per_atom": 0, "magnetic_order": "none"}, "notes_on_the_results": {"notes": ["Aligned by the mean electrostatic potential, HSE06's valence-band top lies 0.57 eV below r²SCAN's, and its conduction-band bottom 0.22 eV above r²SCAN's, whose gap is 4.29 eV with the supercell's settings. These values leave out spin–orbit coupling, which narrows the ground state's gap by 0.45 eV. HSE06 can make a gap this wide too narrow, and both limits too hopeful. In our tests the limits were up to 0.7 eV too hopeful in main-group oxides and nitrides, and the gaps fell shortest in salts, while those of titanates and a tantalate were about right. The chemical potentials are bounded by the crystal's competing phases, calculated in our DFT code with r²SCAN at 0 K, and by O₂ at 1000 K and 1 bar, with free energies from CODATA and the NIST-JANAF tables. Any lower form of its own formula is ignored.", "p-type limit: not settled, since the whole cell rearranged around one form of Mg on O (4+), which might pin first. The structures that did settle put it at 1.10 eV or more, counted from the valence-band top into the gap. With the Fermi level at that value, the O vacancy (2+) and Bi on Mg (+) cost nothing. This is with chemical potentials, counted from the elements at 0 K, of −1.70 eV for Bi, −4.85 eV for Mg, −6.97 eV for P and −1.10 eV for O, in equilibrium with O₂ gas at 1000 K and 1 bar and solid MgO from the Materials Project.", "In that growth, with the Fermi level at the valence-band top, the formation energies, in the order in which the donors would pin it, are −2.20 eV for the O vacancy (2+), −1.10 eV for Bi on Mg (+), −3.19 eV for Mg on O (4+), −3.54 eV for Bi on O (5+), −1.91 eV for the PO₄ vacancy (3+), −1.01 eV for Bi on Mg (2+, spin 1/2), −0.96 eV for interstitial Mg (2+), −1.59 eV for Bi on O (4+, spin 1/2), −1.17 eV for Bi on Mg (3+), −0.13 eV for Mg on O (3+, spin 1/2), 0.05 eV for interstitial Bi (3+), 0.07 eV for P on Mg (3+), 0.33 eV for P on O (5+), 0.53 eV for Bi on O (3+), 1.07 eV for P on Bi (2+), 2.72 eV for P on O (4+, spin 1/2), 0.69 eV for the O vacancy (+, spin 1/2), 1.58 eV for interstitial Bi (2+, spin 1/2), 1.63 eV for the PO₄ vacancy (2+, spin 1/2), 2.90 eV for interstitial P (3+), 2.07 eV for Mg on O (2+), 2.08 eV for P on Mg (2+, spin 1/2), 4.43 eV for P on O (3+), 2.97 eV for Bi on O (2+, spin 1/2), 4.36 eV for interstitial P (2+, spin 1/2), 7.58 eV for O on P (3+), 2.79 eV for interstitial Mg (+, spin 1/2), 6.72 eV for O on P (2+, spin 1/2), 3.41 eV for P on Bi (+, spin 1/2), 6.92 eV for P on O (2+, spin 1/2), 4.17 eV for O on Mg (+, spin 1/2), 5.29 eV for O on Bi (+, spin 1), 5.99 eV for Mg on O (+, spin 1/2), 7.62 eV for Bi on O (+), 8.36 eV for O on P (+) and 8.94 eV for P on O (+). Where a defect costs more at a greater charge, by these energies it never takes that charge with the Fermi level in the gap. For a lower form of interstitial Bi (3+), a lower form of Bi on O (+) and a lower form of P on Bi (2+) there is only a rough estimate from PBEsol, by which each would pin the Fermi level later. Around the O vacancy (2+), its 2 nearest Mg (at first 2.03 Å away) move by 0.2 to 0.4 Å outwards, and its 2 nearest Bi (at first 2.19 to 2.23 Å away) move about 0.3 Å outwards.", "n-type limit: not settled, since the whole cell rearranged around one form of O on Mg (4−), which might pin first. The structures that did settle put it at 1.10 eV or more, counted from the conduction-band bottom into the gap. With the Fermi level at that value, the Mg vacancy (2−) costs nothing. This is with chemical potentials, counted from the elements at 0 K, of 0.00 eV for Bi, −3.66 eV for Mg, −3.93 eV for P and −2.29 eV for O, in equilibrium with elemental Bi, solid MgO from the Materials Project and solid Mg₃(PO₄)₂ from the Materials Project.", "In that growth, with the Fermi level at the conduction-band bottom, the formation energies, in the order in which the acceptors would pin it, are −2.19 eV for the Mg vacancy (2−), −0.76 eV for Mg on Bi (−), −2.07 eV for the Bi vacancy (3−), −2.06 eV for Mg on P (3−), −1.05 eV for interstitial O (2−), −2.43 eV for O on Bi (5−), −1.80 eV for O on Mg (4−), −0.14 eV for O on Bi (4−, spin 1/2), 0.42 eV for O on Mg (3−, spin 1/2), 0.36 eV for the Bi vacancy (2−, spin 1/2), 1.21 eV for O on Bi (3−), 1.35 eV for Mg on P (2−, spin 1/2), 1.80 eV for O on Mg (2−), 1.45 eV for the Mg vacancy (−, spin 1/2), 4.80 eV for O on P (3−), 3.38 eV for O on Bi (2−, spin 1/2), 1.84 eV for interstitial O (−, spin 1/2), 5.42 eV for P on O (2−, spin 1/2), 7.05 eV for O on P (2−, spin 1/2), 7.93 eV for Mg on O (2−), 4.69 eV for O on Mg (−, spin 1/2), 5.47 eV for O on Bi (−), 5.58 eV for P on O (−), 5.61 eV for Bi on O (−) and 10.27 eV for O on P (−). For the P vacancy (5−), O on P (5−), O on P (7−), a lower form of Mg on O (2−), Mg on O (4−), a lower form of Bi on O (−) and Bi on O (3−) there is only a rough estimate from PBEsol, by which each would pin the Fermi level later. Around the Mg vacancy (2−), its 5 nearest O (at first 1.97 to 2.08 Å away) move about 0.25 Å outwards.", "Interstitial Bi (5+), interstitial Bi (4+), interstitial P (5+), interstitial P (4+), O on Mg (2+), O on Bi (3+), O on Bi (2+), Mg on O (5+), P on O (7+) and P on O (6+) are left out, since each doesn't hold that charge here, and takes electrons from the valence band or from distant atoms. Mg on O (−) and P on O (3−) are left out, since each doesn't hold that charge here, and gives electrons to the conduction band or to distant atoms. Whether a defect holds a charge was tested only in PBEsol or r²SCAN, so a state that is left out might be held with the Fermi level between r²SCAN's band edge and HSE06's. One of the runs for each of O on P (+) and O on P (−) gave no usable energy, so a cheaper form may have been missed.", "The remaining notes are on the crystal's structure and ground state.", "The ground state's band edges weren't searched for again with spin–orbit coupling, so its gap with that may be too wide.", "Without spin–orbit coupling, a wide gap in r²SCAN of an oxide of Bi is typically within about 10% of the measured edge of absorption."]}, "run_times": {"this_property": ["Our DFT code, r²SCAN single point (40 atoms, 24 k-points): 18 s on 4 vCPUs (AMD EPYC).", "Our DFT code, HSE06 single point with band energies (40 atoms, 18 k-points, bands at 3 k-points): 3.0 min on 16 vCPUs (AMD EPYC).", "Our DFT code, r²SCAN single point with band energies (40 atoms, 54 k-points, bands at 4 k-points): 22 s on 16 vCPUs (Intel Xeon).", "Our DFT code, r²SCAN DFPT Γ-point phonons, permittivity and Born charges with their ground state (40 atoms, 24 k-points, further k-points of its own for the field's response): 3.3 min on 16 vCPUs (AMD EPYC).", "pydefect, finite-size charge corrections, 260 runs: 1 to 4 s each on 4 vCPUs, summing to 10 min.", "Our DFT code, r²SCAN DFPT permittivity and Born charges with their ground state (40 atoms, 24 k-points, further k-points of its own for the field's response): 60 s on 16 vCPUs (AMD EPYC).", "Our DFT code, RPA@r²SCAN dielectric matrix at one q-point with its ground state (40 atoms, 2 k-points, 2,049 empty bands, 150 eV screening cutoff): 2.9 min on 16 vCPUs (Intel Xeon).", "Our DFT code, DD-RSH-CAM single point (40 atoms, 18 k-points): 2.9 min on 16 vCPUs (Intel Xeon).", "Our DFT code, DD-RSH-CAM's screened stand-in single point with band energies (40 atoms, 18 k-points, bands at 3 k-points): 4.4 min on 16 vCPUs (Intel Xeon).", "Its runs, timed or not, include those on the perfect crystal, and any on an element, but not those behind its hull of competing phases."]}}